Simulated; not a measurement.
{"formula": "Mg2InSbN4", "space_group": "Pmn2_1", "property": "second-order optical susceptibility", "method": {"name": "r²SCAN perturbation theory to third order, for the electrons at low frequency with the ions held", "program": "The DFT code, with our own scripts for the figures over directions", "known_error": "In our tests on 17 crystals with gaps over 1.5 eV in r²SCAN, a main entry was typically 15% from the one measured with infrared light and at worst 3 times it, in NaNO₂, and small entries were far rougher."}, "notes": ["The response has local fields but no excitons, and keeps r²SCAN's own gap, which is about 1.5 eV on its k-mesh, though a mesh can miss the band edges.", "d is half of χ⁽²⁾, in Voigt's notation with x, y and z along a, b and c. Symmetry, and Kleinman's at low frequency, gives the entries that aren't listed, and all change sign in the inverted crystal.", "A powder's d is Kurtz and Perry's root mean square over orientations, which ignores phase matching. The largest d is a size, without its sign.", "The values leave out spin–orbit coupling.", "The remaining notes are on the crystal's structure and ground state.", "The gap in r²SCAN is typically 20 to 30% too narrow, by our tests."], "values": {"powder_d_pm_per_V": 2.56, "largest_d_with_pump_and_harmonic_polarised_alike_pm_per_V": 3.62, "light_polarised_for_that_d": "at θ = 44° from z and φ = 90° from x", "d_pm_per_V": {"d33": 2.7, "d32": 2.51, "d31": 1.41}, "refractive_indices_for_light_polarised": {"along a": 2.385, "along b": 2.257, "along c": 2.368}, "miller_ratio_pm_per_V": 0.029}, "structure": {"cell": {"a": 6.831, "b": 5.943, "c": 5.486}, "sites": [["Mg", "4b", 0.2492, 0.167, 0], ["In", "2a", 0, 0.3351, 0.4989], ["Sb", "2a", 0, 0.6701, 0.9952], ["N", "2a", 0, 0.349, 0.1022], ["N", "2a", 0, 0.6779, 0.632], ["N", "4b", 0.2355, 0.8337, 0.1177]], "relaxed_in": "r²SCAN", "starting_structure": "a calculated one from the Alexandria database"}, "ground_state": {"method": "r²SCAN", "program": "dft", "energy_above_hull_meV_per_atom": 7, "magnetic_order": "none"}, "notes_on_the_results": {"notes": ["Miller's ratio is the powder's d over the cube of the mean linear susceptibility. The run bounds its own numerical error at 0.01 pm/V in an entry of d."]}, "run_times": {"this_property": ["r²SCAN DFPT Raman tensors and χ⁽²⁾ with their ground state (16 atoms, 80 k-points, 648-point k-mesh for the density and further k-points of its own for the field's response): 7.8 min on 16 vCPUs (AMD EPYC)."]}}